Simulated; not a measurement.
{"formula": "Cs4TeSe", "space_group": "P4/mmm", "property": "phonon spectrum", "method": {"name": "harmonic phonons by finite displacements in r²SCAN+rVV10", "program": "The DFT code for the forces and phonopy 4.13 for the interpolation, with our own scripts for the force constants and sums", "known_error": "In our tests of r²SCAN on insulators without moments, the highest optical frequency at Γ, without any longitudinal shift, was typically 1.3% from the measured one (91 crystals) and the entropy at 298 K 1.2% (62), with nine in ten within about 6 and 4%, but one soft polar mode was 30% too low."}, "notes": ["The force constants are from frozen waves at 8 distinct wavevectors, on a superlattice that is at least 17 Å across.", "The LO–TO splitting is from Born charges and ε∞ found by perturbation theory with r²SCAN.", "The optical frequencies at Γ are without the shift of the longitudinal modes.", "The sums over the modes are given whether or not the crystal survives to each temperature, and leave out anharmonicity and thermal expansion.", "An instability between the calculated wavevectors could be missed, as could a weak one to a uniform strain.", "The Debye temperature is that of a Debye spectrum with the same mean frequency, and can lie far from the usual one, which rests on the sound waves.", "The dispersion's lines are in the reciprocal axes of the conventional cell, and run from Γ up to the wave that doubles the primitive cell. A point with * is interpolated, which is least sure for the lowest branches, and can make a real mode imaginary. At ζ = 0 the longitudinal modes have their shift for that direction.", "The values leave out spin–orbit coupling.", "The remaining notes are on the crystal's structure and ground state.", "The gap in r²SCAN+rVV10 is typically 20 to 30% too narrow, by our tests."], "values": {"has_imaginary_modes": false, "highest_frequency_cm-1": 117, "optical_frequencies_at_gamma_cm-1": [39, 39, 40, 43, 43, 58, 58, 59, 73, 82, 82, 84, 88, 88, 97], "highest_longitudinal_frequency_at_gamma_cm-1": 117, "frequencies_at_zone_boundary_cm-1": {"Z": [18, 18, 21, 21, 44, 44, 48, 52, 52, 54, 59, 59, 82, 82, 87, 87, 102, 114], "R": [24, 24, 27, 28, 50, 52, 55, 55, 56, 61, 62, 64, 80, 81, 84, 87, 89, 96], "X": [26, 29, 31, 36, 48, 49, 49, 50, 54, 56, 61, 65, 82, 82, 87, 87, 89, 103], "M": [35, 36, 39, 40, 40, 44, 44, 44, 44, 47, 70, 72, 83, 83, 84, 86, 96, 96], "A": [36, 39, 41, 43, 43, 45, 45, 49, 56, 56, 66, 66, 79, 79, 84, 87, 93, 93]}, "dispersion_cm-1": {"(ζ, 0, 0)": {"ζ = 0": [0, 0, 0, 39, 39, 40, 43, 43, 58, 58, 59, 73, 82, 84, 84, 88, 97, 115], "ζ = 1/8*": [7, 8, 15, 38, 41, 43, 43, 43, 57, 57, 60, 71, 82, 84, 84, 88, 95, 114], "ζ = 1/4*": [15, 15, 29, 36, 41, 45, 45, 53, 55, 56, 61, 68, 82, 83, 84, 87, 92, 110], "ζ = 3/8*": [22, 24, 33, 40, 41, 47, 47, 53, 55, 58, 62, 64, 82, 83, 86, 87, 88, 106], "ζ = 1/2": [26, 29, 31, 36, 48, 49, 49, 50, 54, 56, 61, 65, 82, 82, 87, 87, 89, 103]}, "(ζ, ζ, 0)": {"ζ = 0": [0, 0, 0, 39, 39, 40, 43, 43, 58, 58, 59, 73, 82, 84, 84, 88, 97, 115], "ζ = 1/8*": [10, 10, 22, 41, 42, 42, 43, 46, 56, 58, 59, 70, 82, 84, 84, 88, 94, 113], "ζ = 1/4": [20, 20, 40, 41, 42, 47, 47, 49, 51, 56, 58, 67, 81, 84, 85, 88, 90, 108], "ζ = 3/8*": [30, 31, 37, 42, 43, 44, 45, 46, 51, 52, 61, 69, 82, 84, 84, 85, 94, 101], "ζ = 1/2": [35, 36, 39, 40, 40, 44, 44, 44, 44, 47, 70, 72, 83, 83, 84, 86, 96, 96]}, "(0, 0, ζ)": {"ζ = 0": [0, 0, 0, 39, 39, 40, 43, 43, 58, 58, 59, 73, 82, 82, 88, 88, 92, 117], "ζ = 1/8*": [5, 5, 11, 35, 35, 41, 45, 45, 58, 58, 59, 70, 82, 82, 88, 88, 94, 117], "ζ = 1/4*": [10, 10, 22, 30, 30, 43, 49, 49, 57, 58, 58, 63, 82, 82, 87, 87, 98, 116], "ζ = 3/8*": [14, 14, 25, 25, 33, 46, 51, 51, 54, 56, 59, 59, 82, 82, 87, 87, 101, 115], "ζ = 1/2": [18, 18, 21, 21, 44, 44, 48, 52, 52, 54, 59, 59, 82, 82, 87, 87, 102, 114]}}, "density_of_states": {"bin_width_cm-1": 10, "percent_of_modes": [0, 2, 8, 12, 15, 21, 8, 1, 22, 6, 3, 1]}, "mean_frequency_cm-1": 60, "mean_frequency_by_element_cm-1": {"Cs": 52, "Te": 68, "Se": 83}, "debye_temperature_of_the_mean_frequency_K": 115, "widest_gap_cm-1": 6, "branch_groups": [{"branches": 12, "range_cm-1": [0, 73], "kinetic_energy_percent": {"Cs": 87}}, {"branches": 6, "range_cm-1": [79, 117], "kinetic_energy_percent": {"Se": 41, "Te": 33, "Cs": 27}}], "zero_point_energy_meV_per_atom": 11.1, "vibrational_free_energy_meV_per_atom": {"50 K": 8, "100 K": -5, "200 K": -48, "298 K": -103, "600 K": -316, "1000 K": -659}, "vibrational_entropy_J_per_K_mol_atoms": {"50 K": 16.9, "100 K": 31.9, "200 K": 48.6, "298 K": 58.4, "600 K": 75.8, "1000 K": 88.5}, "isochoric_heat_capacity_J_per_K_mol_atoms": {"50 K": 19.3, "100 K": 23.3, "200 K": 24.5, "298 K": 24.7, "600 K": 24.9, "1000 K": 24.9}, "isochoric_specific_heat_at_298_K_J_per_g_K": 0.201, "mean_on_site_force_constant_N_per_m": {"Cs": 24, "Te": 39, "Se": 34}, "rms_displacement_along_one_axis_at_298_K_Å": {"Cs": 0.192, "Te": 0.182, "Se": 0.179}, "rms_displacement_along_one_axis_at_0_K_Å": {"Cs": 0.054, "Te": 0.051, "Se": 0.056}, "rms_displacement_by_axis_at_298_K_Å": {"Cs": {"c": 0.19, "perpendicular to c": 0.193}, "Te": {"c": 0.176, "perpendicular to c": 0.185}, "Se": {"c": 0.18, "perpendicular to c": 0.178}}}, "structure": {"cell": {"a": 6.062, "c": 8.664}, "sites": [["Cs", "4i", 0, 0.5, 0.2635], ["Te", "1a", 0, 0, 0], ["Se", "1d", 0.5, 0.5, 0.5]], "relaxed_in": "r²SCAN+rVV10", "starting_structure": "a calculated one from the Open Quantum Materials Database"}, "ground_state": {"method": "r²SCAN+rVV10", "program": "dft", "energy_above_hull_meV_per_atom": 25, "magnetic_order": "none"}, "notes_on_the_results": {"notes": ["The zone's boundary is listed only where a wave doubles the cell. The softest mode there has 67% of its kinetic energy on Cs and 33% on Te, and moves the atoms mostly perpendicular to c. Te moves furthest."]}, "run_times": {"this_property": ["r²SCAN+rVV10 single point (6 atoms, 128 k-points): 19 s on 4 vCPUs (Intel Xeon).", "r²SCAN+rVV10 single point, 25 runs: from 8 s (6 atoms, 128 k-points) to 41 s (24 atoms, 32 k-points) on 16 vCPUs, summing to 8.7 min.", "r²SCAN DFPT permittivity and Born charges with their ground state (6 atoms, 64 k-points, further k-points of its own for the field's response): 32 s on 4 vCPUs (Intel Xeon).", "phonopy, phonon spectrum and thermal properties from given force constants (6 atoms): 1 s on 4 vCPUs (AMD EPYC).", "phonopy, phonon density of states from given force constants (6 atoms): 1 s on 4 vCPUs (AMD EPYC).", "phonopy, phonon dispersion from given force constants (6 atoms): 1 s on 4 vCPUs (AMD EPYC).", "Together these used 2.4 vCPU-hours."]}}